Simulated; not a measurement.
{"formula": "Zn11Ga17Al", "space_group": "Cm", "property": "relaxed structure and formation energy", "method": {"name": "r²SCAN", "program": "dft", "known_error": "On alloys and other crystals with few anions or none in our tests, it missed measured formation enthalpies by 0.05 eV per atom and volumes by 1.5% on average. Its competing phases and elements may have used any of our builds. Put on one zero, their energies agreed within 0.13 meV per atom in nine of ten, but about one magnetic run in fifty ended in another state."}, "notes": ["The hull is built from a list of measured and predicted phases of these elements, in the same method. Most of those were relaxed by a learned potential and then loosely by DFT, which in a few left the potential's cell as it was.", "The states at the Fermi level are averaged over about 0.1 eV.", "A label such as Zn1 counts that element's sites, in the structure's order.", "The formation energy is relative to hcp Zn, α-Ga and fcc Al.", "Our list of phases has no other structure of this formula, so none was compared."], "caution": "Some of these results are doubtful; see the notes after them.", "values": {"formation_energy_eV_per_atom": 0.1, "energy_above_hull_meV_per_atom": 100, "cohesive_energy_eV_per_atom": 2.25, "band_gap_eV": 0.0, "states_at_fermi_level_per_eV_per_atom": 0.3, "unenhanced_sommerfeld_coefficient_mJ_per_K2_per_mol_of_atoms": 0.71, "density_g_per_cm3": 6.61, "volume_Å3_per_atom": 16.74, "magnetic_order": "none", "dimensions_of_bonding": 3, "is_polar": true, "nearest_neighbours_Å": {"Ga–Ga": 2.55, "Zn–Ga": 2.59, "Zn–Zn": 2.63, "Ga–Al": 2.64}, "neighbours": {"Zn1": "8 Ga at 2.66 to 2.86 Å, 2 Zn at 2.72 Å and 1 Al at 2.77 Å", "Zn2": "7 Ga at 2.59 to 3.05 Å, 1 Al at 2.72 Å and 2 Zn at 2.86 and 2.96 Å", "Zn3": "3 Zn (1 at 2.63, 1 at 2.67 and 1 at 2.70 Å) and 7 Ga at 2.65 to 2.90 Å", "Zn4": "3 Zn (1 at 2.63 and 2 at 2.75 Å) and 7 Ga (6 at 2.69 to 2.76 and 1 at 3.18 Å)", "Zn5": "8 Ga at 2.66 to 2.90 Å and 3 Zn (1 at 2.70, 1 at 2.72 and 1 at 2.73 Å)", "Zn6": "3 Zn (1 at 2.67, 1 at 2.75 and 1 at 2.96 Å) and 8 Ga at 2.69 to 3.19 Å", "Ga1": "7 Ga at 2.63 to 3.10 Å, 1 Al at 2.64 Å and 4 Zn (2 at 2.76 and 2 at 2.82 Å)", "Ga2": "4 Ga (1 at 2.57, 1 at 2.63 and 2 at 2.73 Å) and 7 Zn at 2.83 to 3.19 Å", "Ga3": "5 Zn (3 at 2.66 and 2 at 2.74 Å) and 6 Ga (2 at 2.91, 2 at 3.14 and 2 at 3.19 Å)", "Ga4": "4 Ga (1 at 2.55, 1 at 2.57 and 2 at 2.72 Å), 4 Zn (2 at 2.61 and 2 at 2.88 Å) and 1 Al at 2.81 Å", "Ga5": "1 Ga at 2.55 Å and 6 Zn (2 at 2.66, 2 at 2.70 and 2 at 2.71 Å)", "Ga6": "4 Zn at 2.70 to 2.86 Å, 1 Al at 2.85 Å and 7 Ga at 2.86 to 3.12 Å", "Ga7 and Ga8": "5 Zn at 2.65 to 2.88 Å and 7 Ga at 2.73 to 3.14 Å", "Ga9": "4 Zn at 2.62 to 2.85 Å, 1 Al at 2.77 Å and 6 Ga at 2.87 to 3.22 Å", "Ga10": "4 Ga at 2.72 to 2.92 Å, 5 Zn at 2.80 to 3.05 Å and 1 Al at 2.83 Å", "Ga11": "5 Zn at 2.59 to 2.81 Å and 7 Ga at 2.78 to 3.22 Å", "Al": "8 Ga at 2.64 to 2.85 Å and 3 Zn (2 at 2.72 and 1 at 2.77 Å)"}, "lowest_mixture_of_other_formulas": [{"formula": "Ga", "share_of_atoms": 0.586}, {"formula": "Zn", "share_of_atoms": 0.379}, {"formula": "Al", "share_of_atoms": 0.035}], "energy_above_that_mixture_meV_per_atom": 100}, "structure": {"cell": {"a": 9.893, "b": 14.108, "c": 8.614, "beta": 126.13}, "sites": [["Zn", "2a", 0, 0, 0], ["Zn", "4b", 0.0133, 0.3987, 0.3679], ["Zn", "4b", 0.1001, 0.3088, 0.9843], ["Zn", "4b", 0.3162, 0.0974, 0.7966], ["Zn", "4b", 0.3934, 0.4032, 0.1831], ["Zn", "4b", 0.4173, 0.191, 0.6007], ["Ga", "2a", 0.0253, 0, 0.5308], ["Ga", "2a", 0.213, 0, 0.4074], ["Ga", "2a", 0.2948, 0, 0.056], ["Ga", "2a", 0.5348, 0, 0.6356], ["Ga", "2a", 0.6077, 0, -0.0265], ["Ga", "4b", 0.0496, 0.1429, 0.8021], ["Ga", "4b", 0.1008, 0.2091, 0.4951], ["Ga", "4b", 0.1845, 0.1602, 0.2119], ["Ga", "4b", 0.2767, 0.3478, 0.3848], ["Ga", "4b", 0.2567, 0.3542, 0.7953], ["Ga", "4b", 0.3935, 0.2178, 0.0831], ["Al", "2a", 0.8002, 0, 0.602]], "relaxed_in": "r²SCAN", "before_relaxation": {"source": "a calculated one from the Alexandria database", "space_group": "Cm", "cell": {"a": 10.064, "b": 13.702, "c": 8.51, "beta": 120.21}, "sites": [["Zn", "2a", 0, 0, 0], ["Zn", "4b", 0.0137, 0.405, 0.4187], ["Zn", "4b", 0.1142, 0.3158, 0.9933], ["Zn", "4b", 0.3234, 0.0968, 0.8049], ["Zn", "4b", 0.4026, 0.4034, 0.1921], ["Zn", "4b", 0.4197, 0.1923, 0.616], ["Ga", "2a", 0.0238, 0, 0.5276], ["Ga", "2a", 0.2922, 0, 0.4863], ["Ga", "2a", 0.3037, 0, 0.0781], ["Ga", "2a", 0.6096, 0, 0.8087], ["Ga", "2a", 0.6128, 0, 0.1449], ["Ga", "4b", 0.0591, 0.1394, 0.8067], ["Ga", "4b", 0.094, 0.2087, 0.4968], ["Ga", "4b", 0.1812, 0.1541, 0.2188], ["Ga", "4b", 0.2648, 0.3451, 0.3923], ["Ga", "4b", 0.2773, 0.3312, 0.8062], ["Ga", "4b", 0.4059, 0.2061, 0.1133], ["Al", "2a", 0.7957, 0, 0.6239]]}}, "notes_on_the_results": {"notes": ["DFT reaches this structure both by itself and after a learned potential has taken the relaxation's first steps. No distortion of lower symmetry was looked for, except any that an order of spins or orbitals brings, so the crystal may be unstable against one.", "The crystal's relaxation moved far from the starting structure.", "No lower state came from starting with parallel spins."]}, "run_times": {"relaxation_and_ground_state": ["The learned potential PET-MAD, first guess at the structure, which DFT may not use (29 atoms): 10 s on 4 vCPUs (Intel Xeon).", "r²SCAN single point, 10 runs (29 atoms): from 18 s (4×4×4 k-mesh, light settings) to 69 s (192 k-points) on 16 vCPUs (Intel Xeon), summing to 7.1 min.", "r²SCAN relaxation, 6 runs (29 atoms): from 76 s (36 k-points, 11 steps) to 5.2 min (90 k-points, 19 steps) on 16 vCPUs (Intel Xeon), summing to 16 min.", "r²SCAN single point with band energies (29 atoms, 96 k-points, bands at 156 k-points): 2.5 min on 16 vCPUs (Intel Xeon).", "Together these used 6.9 vCPU-hours."]}}